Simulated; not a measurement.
{"formula": "PaTeI2", "space_group": "Cm", "property": "relaxed structure and formation energy", "method": {"name": "r²SCAN+rVV10", "program": "dft", "known_error": "On compounds of Pa to Cm in our tests, with or without rVV10, it missed over 50 measured formation enthalpies by 0.07 to 0.08 eV per atom and 147 volumes by 2.2% on average. Its competing phases and elements may have used any of our builds. Put on one zero, their energies agreed within 0.13 meV per atom in nine of ten, but about one magnetic run in fifty ended in another state."}, "notes": ["The values with spin–orbit coupling rest on a further run, with no atom moved and the spins started along c. All the others leave it out. With Pa to Cm we haven't tested the coupling's effect on the formation energy against measurement, and it can differ much between functionals and between programs.", "The hull is built from a list of measured and predicted phases of these elements, in the same method. Most of those were relaxed by a learned potential and then loosely by DFT, which in a few left the potential's cell as it was.", "In our tests the cohesive energies of Th to Cm missed by up to 1 eV per atom.", "A label such as I1 counts that element's sites, in the structure's order.", "Our list of phases has no other structure of this formula, so none was compared.", "Few compounds of Pa have been made, so a missing competing phase is likelier than usual.", "A partly filled 5f shell has several states in r²SCAN, and a calculation can end in one that is up to 0.1 eV per atom above the lowest, with another gap and another ranking of the magnetic orders.", "The moments on protactinium are the spins alone, without the orbital moment, which opposes the spin and is usually as large or larger. The real moments on protactinium, and their order, may be quite different, or they may vanish.", "Protactinium has no stable isotope, so this crystal is radioactive.", "r²SCAN+rVV10 can choose the wrong magnetic order, or give one to a crystal that really has none."], "caution": "Some of these results are doubtful; see the notes after them.", "values": {"formation_energy_eV_per_atom": -0.993, "energy_above_hull_meV_per_atom": 100, "cohesive_energy_eV_per_atom": 4.06, "band_gap_eV": 0.38, "gap_is_direct": false, "least_direct_gap_eV": 0.44, "density_g_per_cm3": 6.5, "volume_Å3_per_atom": 39.09, "magnetic_order": "ferromagnetic", "kind_of_order_is_decided_in_this_method": false, "net_moment_μB_per_formula_unit": 1.0, "formation_energy_with_spin_orbit_eV_per_atom": -0.992, "band_gap_with_spin_orbit_eV": 0.31, "dimensions_of_bonding": 2, "is_polar": true, "nearest_neighbours_Å": {"Pa–Te": 3.05, "Pa–I": 3.11}, "neighbours": {"Pa": "3 Te (2 at 3.05 and 1 at 3.26 Å) and 4 I at 3.11 Å", "Te": "3 Pa (2 at 3.05 and 1 at 3.26 Å)", "I1": "2 Pa at 3.11 Å (79° apart)", "I2": "2 Pa at 3.11 Å (79° apart)"}, "shortest_distances_of_other_pairs_Å": {"Pa–Pa": 3.94}, "lowest_mixture_of_other_formulas": [{"formula": "PaI4", "space_group": "P2_1/c", "share_of_atoms": 0.625, "formation_energy_eV_per_atom": -1.122, "structure_is_by_analogy": true}, {"formula": "PaTe2", "space_group": "Immm", "share_of_atoms": 0.375, "formation_energy_eV_per_atom": -1.044, "structure_is_by_analogy": true}], "energy_above_that_mixture_meV_per_atom": 100}, "structure": {"cell": {"a": 11.173, "b": 3.936, "c": 7.758, "beta": 113.57}, "sites": [["Pa", "2a", 0, 0, 0], ["Te", "2a", 0.2916, 0, 0.0006], ["I", "2a", 0.4779, 0, 0.6783], ["I", "2a", 0.6567, 0, 0.3217]], "relaxed_in": "r²SCAN+rVV10", "before_relaxation": {"source": "a calculated one from the Alexandria database", "space_group": "Cm", "cell": {"a": 11.133, "b": 3.951, "c": 8.691, "beta": 110.81}, "sites": [["Pa", "2a", 0, 0, 0], ["Te", "2a", 0.2902, 0, 0.0001], ["I", "2a", 0.4853, 0, 0.7152], ["I", "2a", 0.6431, 0, 0.2849]]}}, "notes_on_the_results": {"notes": ["DFT reaches this structure both by itself and after a learned potential has taken the relaxation's first steps. No distortion of lower symmetry was looked for, except any that an order of spins or orbitals brings, so the crystal may be unstable against one.", "Through its 3 Te and 4 I, Pa shares faces with 2 Pa, and corners with 4 Pa.", "The strongest bonds, judged by their lengths, form layers, and the shortest contact between those is I–I at 4.01 Å.", "The formation energy is relative to tetragonal Pa, trigonal Te and solid I₂.", "The magnetic order is undecided, since the lowest states are too close to rank with confidence.", "The band gap is indirect, from a point near k = (0.02, 0, 0.26) to a point near k = (0, 0.29, 0.5). Both edges of the gap belong to the majority spin. The least direct gap within one spin lies at a point near k = (0.01, 0, 0.34). r²SCAN puts the filled 5f levels of protactinium too high and the empty ones too low, so the real gap may be much wider than r²SCAN's, as it was by 1.5 to 2 eV in our tests of three dioxides. Here k is in the reciprocal axes of the conventional cell.", "Spin–orbit coupling changes the gap by at most a third, and on average narrows the direct gaps by under a third of the least one, so the bands are taken not to be inverted by it."]}, "run_times": {"relaxation_and_ground_state": ["The learned potential PET-MAD, first guess at the structure, which DFT may not use (4 atoms): 13 s on 4 vCPUs (AMD EPYC).", "r²SCAN+rVV10 single point, 14 runs: from 12 s (4 atoms, 120 k-points, light settings) to 53 s (4 atoms, 288 k-points, spin-polarised) on 4 vCPUs (Intel Xeon), summing to 5.3 min.", "r²SCAN+rVV10 single point, 6 runs (spin-polarised, light settings): from 8 s (8 atoms, 81 k-points) to 24 s (8 atoms, 90 k-points) on 16 vCPUs (Intel Xeon), summing to 78 s.", "r²SCAN+rVV10 relaxation, 5 runs (spin-polarised): from 15 s (4 atoms, 288 k-points, 2 steps) to 1.8 min (16 atoms, 72 k-points, 5 steps) on 16 vCPUs (Intel Xeon), summing to 3.2 min.", "r²SCAN+rVV10 relaxation, 2 runs (4 atoms, 60 k-points, spin-polarised): 17 s (2 steps) and 31 s (6 steps) on 4 vCPUs (Intel Xeon).", "r²SCAN+rVV10 single point with band energies, 3 runs (4 atoms, 288 k-points, spin-polarised): from 15 s (bands at 41 k-points) to 31 s (bands at 243 k-points) on 16 vCPUs (Intel Xeon), summing to 66 s.", "r²SCAN+rVV10 single point with band energies (4 atoms, 100 k-points, bands at 20 k-points, spin-polarised): 18 s on 4 vCPUs (Intel Xeon).", "r²SCAN+rVV10+SOC single point with band energies, 2 runs (4 atoms, 100 k-points): 19 s (bands at 20 k-points) and 45 s (with a search for the band edges over many further k-points) on 16 vCPUs (Intel Xeon).", "Together these used 2.2 vCPU-hours."]}}